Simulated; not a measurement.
{"series": "Loss of OSiMe3 from MH3(OSiMe3) as a radical, in the gas", "what_changes": "the central atom, M", "about": "These values are gathered from the members' own records, and the series may have further members that aren't given here. A pair of members is compared in the methods that have both. The methods disagree on it if two put it in opposite orders, each by more than any stated margin, and it's otherwise too close to tell if one is within that margin. Signs are counted likewise. A percentage is null where the mean size is within the margin. Agreement between methods doesn't show that they're right.", "quantities": [{"quantity": "the reaction's enthalpy at 298 K, in kJ/mol", "methods_and_checks": ["Single points, in Gaussian bases, on PBE0-D3(BJ) structures, with shared vibrational and spin–orbit terms. CCSD(T) is in a triple-zeta basis, with MP2's correction to quadruple zeta. A member may never have been made. The check that follows covers only the members that are marked as within it. On 36 measured main-group bond enthalpies (nearly all to H, halogens or alkyls, and none of them to Ga or In), ωB97M-V is off by a mean of 10 kJ/mol (3.1%), and passes the marks that were set beforehand."], "members": [{"member": "SiH3(OSiMe3)", "ωB97M-V": 535.4, "PBE0-D3(BJ)": 508.5, "r²SCAN-D4": 500.9, "ωB97M(2)": 538.1, "CCSD(T)": 539.4}, {"member": "GeH3(OSiMe3)", "ωB97M-V": 426.0, "PBE0-D3(BJ)": 413.4, "r²SCAN-D4": 405.0, "ωB97M(2)": 437.9, "CCSD(T)": 439.0}, {"member": "SnH3(OSiMe3)", "ωB97M-V": 393.4, "PBE0-D3(BJ)": 378.6, "r²SCAN-D4": 372.3, "ωB97M(2)": 403.2, "CCSD(T)": 404.6}], "agreement": {"margin": 4.0, "all methods": {"on_each_member's_sign": {"agree": 3, "disagree": 0}, "on_each_pair's_order": {"agree": 3, "disagree": 0}}, "PBE0-D3(BJ) against ωB97M-V": {"on_each_member's_sign": {"agree": 3, "disagree": 0}, "on_each_pair's_order": {"agree": 3, "disagree": 0}, "mean_difference": -18.1, "mean_absolute_difference_as_percent_of_the_mean_size": 4.0, "mean_absolute_difference_in_changes_between_members_as_percent_of_their_mean_size": 10.1}, "r²SCAN-D4 against ωB97M-V": {"on_each_member's_sign": {"agree": 3, "disagree": 0}, "on_each_pair's_order": {"agree": 3, "disagree": 0}, "mean_difference": -25.5, "mean_absolute_difference_as_percent_of_the_mean_size": 5.7, "mean_absolute_difference_in_changes_between_members_as_percent_of_their_mean_size": 9.5}, "ωB97M(2) against ωB97M-V": {"on_each_member's_sign": {"agree": 3, "disagree": 0}, "on_each_pair's_order": {"agree": 3, "disagree": 0}, "mean_difference": 8.13, "mean_absolute_difference_as_percent_of_the_mean_size": 1.8, "mean_absolute_difference_in_changes_between_members_as_percent_of_their_mean_size": 6.5}, "CCSD(T) against ωB97M-V": {"on_each_member's_sign": {"agree": 3, "disagree": 0}, "on_each_pair's_order": {"agree": 3, "disagree": 0}, "mean_difference": 9.4, "mean_absolute_difference_as_percent_of_the_mean_size": 2.1, "mean_absolute_difference_in_changes_between_members_as_percent_of_their_mean_size": 6.3}}}, {"quantity": "the length of the bond that breaks, in Å", "methods_and_checks": ["Relaxed in PBE0-D3(BJ), in the DFT code. On 33 measured gas-phase bond lengths, PBE0-D3(BJ) is off by a mean of 0.009 Å (0.5%), and passes the marks that were set beforehand."], "members": [{"member": "SiH3(OSiMe3)", "PBE0-D3(BJ)": 1.627}, {"member": "GeH3(OSiMe3)", "PBE0-D3(BJ)": 1.764}, {"member": "SnH3(OSiMe3)", "PBE0-D3(BJ)": 1.957}]}]}